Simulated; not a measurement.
{"formula": "GaAl7O12", "space_group": "R-3", "property": "point defect", "of": {"defect": "Al on Ga's site"}, "method": {"name": "r²SCAN supercell at one k-point, searched from several starting structures in PBEsol, corrected for its size, and set against HSE06's band edges, with the energies of the states that are stable or nearly so from a larger supercell of 160 atoms", "program": "VASP 6.6.1, with our DFT code for the band edges and the permittivity, and pydefect 0.10.1 for the correction", "known_error": "This sort of defect wasn't checked systematically, but donors' levels deeper than 0.1 eV were 0.4 eV from measured ones on average, and anion vacancies' 0.6 eV; formation energies were 0.5 eV off for Schottky and Frenkel pairs, nearly all in halides, and a like calculation of neutral oxygen vacancies was 0.8 eV off; those tests had no larger supercell."}, "notes": ["Charges from +2 to −2 were calculated, in a supercell of 80 atoms whose images lie 9.6 Å apart. There, at one mean-value k-point, away from Γ, VASP relaxed 24 defect structures with PBEsol, and then, with r²SCAN, the best at each charge that the defect held. A relaxation stops, often at its first step in the second functional, once it is predicted to gain under 4 meV more in the first or 8 meV in the second, and that gain is counted. One that runs out of steps may have up to 50 meV left. The size correction (after Kumagai and Oba) uses a static permittivity of 9.6 to 12.0 by axis.", "O₂ is taken as no richer than at 1000 K and 1 bar, and all else is at 0 K.", "An electron that might trap itself beside it wasn't sought. This Al has its usual valence at a charge of 0, so at −2 the last electrons may be trapped on the host's atoms beside it. Only the nearest neighbours are listed, so longer bonds may be left out. HSE06 often makes so wide a gap too narrow, by a few tenths of an eV or, in the widest, by over 2 eV, so levels may lie further from one edge or both than is given, and one just inside the true gap may be missed. The edges' error also passes into the formation energies of charged states, and of those with a shallow or localised carrier.", "The remaining notes are on the crystal's structure and ground state.", "The gap in r²SCAN is typically 20 to 30% too narrow, by our tests."], "caution": "Some of these results are doubtful; see the notes after them.", "values": {"host_band_gap_eV": 7.4, "stable_charges": [0], "further_charges_may_be_stable": true, "transition_levels": [], "formation_energy_with_fermi_level_at_valence_band_top_eV": {"0": -0.22}, "formation_energy_with_fermi_level_in_mid_gap_eV": -0.22, "growth_for_these_energies": {"favours_the_defect": "most", "chemical_potentials_from_elements_at_0_K_eV": {"Al": -3.23, "Ga": -0.18}, "in_equilibrium_with": ["the phases into which the crystal would decompose, in its place", "solid Al₂O₃ from the Materials Project"]}}, "structure": {"cell": {"a": 9.575, "c": 13.056}, "sites": [["Ga", "6c", 0, 0, 0.1435], ["Al", "6c", 0, 0, 0.3511], ["Al", "18f", 0.0017, 0.5011, 0.1475], ["Al", "18f", 0.0024, 0.5004, 0.3514], ["O", "18f", 0.0005, 0.347, 0.7513], ["O", "18f", 0.0025, 0.1565, 0.2523], ["O", "18f", 0.0138, 0.179, 0.5833], ["O", "18f", 0.0139, 0.8276, 0.0815]], "relaxed_in": "r²SCAN", "starting_structure": "an ordered model of a disordered alloy, made by putting other elements into a structure from the Materials Project or the Crystallography Open Database and relaxing it with the learned potential PET-OMat"}, "ground_state": {"method": "r²SCAN", "program": "our DFT code", "energy_above_hull_meV_per_atom": 8, "magnetic_order": "none"}, "notes_on_the_results": {"notes": ["Its formation energy is below zero at every Fermi level, so either the crystal takes up this defect in bulk, or a competing phase that would limit it isn't listed.", "Aligned by the mean electrostatic potential, HSE06's valence-band top lies 0.88 eV below r²SCAN's, and its conduction-band bottom 0.15 eV above r²SCAN's, whose gap is 6.37 eV with the supercell's settings. Unless it is said below, a deep level stays put while those edges move, so its depth changes by that edge's shift.", "With r²SCAN, VASP also relaxed the states that are stable or nearly so in a larger supercell, of 160 atoms whose images lie 11.9 Å apart, and corrected them likewise. That changed their energies by 0.00 eV at +1 with the hole trapped, 0.00 eV at 0, +0.05 eV at −1 and +0.16 eV at −2. The results include those changes, while the structures, the relaxation that follows a capture and any other state's energy are the first cell's. Counting from the valence-band top, the first cell alone gave (+1/0) at 0.84 eV; (0/−2) at 7.14 eV. Not all of that is settled.", "At a charge of 0, it has 6 O at 1.85 to 1.98 Å, where Ga had 6 O at 1.90 to 2.06 Å. At a charge of −2, it has 6 O at 1.86 to 1.97 Å, where Ga had 6 O at 1.90 to 2.06 Å. At a charge of +1 the defect has the localised hole. 73% of its orbital is on one O, with 7% on another O nearby. The first O's 4 bonds to Al, of 1.86 to 1.99 Å, lengthen by between 0.04 and 0.24 Å.", "These energies put the crystal 8 meV per atom above its competing phases of other formulas, which is within the functional's error, so it is taken as level with them, which narrows the chemical potentials' range or fixes them.", "The following capture's numbers are only for information, and aren't settled, since the energy of one of its two charges isn't. At a charge of +1 the defect can capture an electron from the conduction-band bottom, which frees 6.56 eV. The atoms then move, by 1.6 amu^½ Å in mass-weighted distance, and give 1.50 eV to phonons, so the emission peaks at 5.07 eV. Of that relaxation, 0.46 eV is the correction for the cell's size, mostly for the ions' polarisation beyond it. The motion and its forces are only those within the cell. By the forces that set off that motion, the phonons' mean energy is 72 meV, and so the Huang–Rhys factor is 21. That makes the band 0.78 eV wide at half its height in the cold, and 0.82 eV at 300 K. The two states' parabolas cross 4.3 eV up, which is the classical barrier to capture without light. Any error in HSE06's gap passes into these energies.", "At a charge of −2, but for the move of the conduction-band bottom to HSE06's, electrons are bound hardly more deeply than in the perfect crystal, if at all, and may lie on the host. So that charge isn't counted. A hole traps itself beside it by 0.84 eV, and in the perfect crystal by 0.85 eV, so the defect hardly binds it, and the energy and levels at a charge of +1 aren't counted. Whether a charge more negative than 0 is stable isn't known, since that turns on an energy that this method can't give.", "These numbers aren't settled, and are only for information. With the Fermi level at the valence-band top, the formation energy came out at −0.08 eV at a charge of +2, −1.06 eV at +1, 7.34 eV at −1 and 14.21 eV at −2. A localised carrier's energy is from an orbital of the distorted cell without it, and moves with its band edge from r²SCAN to HSE06. Counted from the valence-band top, the runs put the level (+1/0) at 0.84 eV and the level (0/−2) at 7.22 eV."]}, "run_times": {"this_property": ["Our DFT code, r²SCAN single point (40 atoms, 32 k-points): 21 s on 4 vCPUs (AMD EPYC 7R32).", "Our DFT code, HSE06 single point with band energies (40 atoms, 3×3×3 k-mesh, bands at 4 k-points): 71 s on 16 vCPUs (AMD EPYC 9R45).", "Our DFT code, r²SCAN single point with band energies (40 atoms, 54 k-points, bands at 4 k-points): 31 s on 4 vCPUs (AMD EPYC 7R43).", "Our DFT code, r²SCAN DFPT Γ-point phonons, permittivity and Born charges with their ground state (40 atoms, 32 k-points, further k-points of its own for the field's response): 69 s on 16 vCPUs (AMD EPYC).", "pydefect, finite-size charge corrections, 34 runs: 2 to 3 s each on 4 vCPUs, summing to 73 s.", "Its runs, timed or not, include those on the perfect crystal, and any on an element, but not those behind its hull of competing phases."]}}